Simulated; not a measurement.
{"material": "amorphous Sc₀.₆Sn₀.₄O₁.₇ on GaAs", "family": "amorphous insulators on silicon, germanium and other cubic channels", "design": {"channel": "GaAs", "host": "Sc", "guest": "Sn", "share": 0.4, "nitrogen": 0}, "what": "one cell of amorphous Sc₀.₆Sn₀.₄O₁.₇", "formula": "Sc24Sn16O68", "method": "Quenched from the melt with the learned potential PET-MAD, which also gave the vibrations, and relaxed with its cell in r²SCAN (our DFT code). The gap with vibrations is from one snapshot, so its difference from the gap at rest is noisy. A gap is at Γ. It passes over one filled level for every 20 anions, and up to as many empty ones that are spread over fewer than ten atoms. The optical permittivity is from r²SCAN in VASP.", "check_against_measurements": {"summary": "This method failed its check, against internal photoemission from one group on 12 channels and photoemission from seven groups on silicon. Between channels, a change in the insulator's conduction edge over the channel's valence edge was 0.68 eV off (root mean square), where 0.5 was allowed and predicting no change gives 0.70. A change of insulator was 0.69 eV off for electrons, against 0.64, and 0.87 for holes, against 0.92. Without silica, both were about twice as far off as predicting no change. Against internal photoemission, the conduction edges of insulators other than silica lay 0.5 eV too low on silicon, on average, and 0.5 eV too high on germanium. Barriers for holes were 0.7 eV too high on average, and Al₂O₃'s and HfO₂'s on silicon 0.9 to 2.3 eV too high. Nine of the alloy channels weren't compared, SiGe among them. The channel's gap, which the barrier for electrons subtracts, is unchecked, as are the density, the permittivity and the bonds.", "properties": {}}, "caveats": ["By our own rule, a cell is partly crystallised if its cations' strongest Bragg peak is over half a perfect crystal's. Glassy ones have 0.15 to 0.4 of it, and some lie between.", "The hybrid's gaps of these glasses can miss those of real films by about 2 eV either way. Silica's is 9.9 eV against a measured 8.9 (Afanas'ev and Stesmans, 2000)."], "quench_ps": 14.4, "partly_crystallised": false, "density_g_cm3": 4.657, "optical_permittivity_zz": 3.875, "gap_ev": {"r2scan": 2.815, "hse06": 3.845, "dielectric_dependent_pbe0": 4.665, "dielectric_dependent_pbe0_with_vibrations": 4.494}, "cations": {"Sc": {"anions_around": 5.708, "median_bond_angstrom": 2.109}, "Sn": {"anions_around": 5.5, "median_bond_angstrom": 2.054}}, "largest_force_left_ev_angstrom": 0.027, "structure_from_learned_potential": {"lattice_angstrom": [[11.314, 0.0, 0.0], [0.0, 11.314, 0.0], [0.0, 0.0, 11.314]], "sites_fractional": [["Sn", 0.0443, 0.6592, 0.4983], ["O", 0.3701, 0.4031, 0.8412], ["O", 0.7653, 0.7431, 0.2887], ["Sn", 0.7389, 0.0801, 0.9015], ["Sc", 0.5601, 0.7121, 0.6162], ["Sn", 0.2655, 0.3102, 0.7405], ["O", 0.8854, 0.7025, 0.5626], ["Sc", 0.8325, 0.8298, 0.4371], ["Sc", 0.5685, 0.5735, 0.0974], ["O", 0.5922, 0.5044, 0.2602], ["Sc", 0.61, 0.3286, 0.3019], ["O", 0.4057, 0.8177, 0.9412], ["O", 0.5671, 0.0226, 0.9324], ["Sc", 0.2103, 0.0584, 0.081], ["Sc", 0.964, 0.9441, 0.9884], ["Sc", 0.8087, 0.3688, 0.0529], ["Sn", 0.519, 0.5019, 0.7837], ["O", 0.411, 0.5971, 0.6713], ["Sc", 0.6241, 0.9644, 0.5618], ["O", 0.8903, 0.8042, 0.0758], ["O", 0.849, 0.9459, 0.847], ["O", 0.4957, 0.2828, 0.4601], ["O", 0.2129, 0.6103, 0.5025], ["Sn", 0.4382, 0.4526, 0.5216], ["O", 0.9786, 0.2322, 0.6048], ["O", 0.9699, 0.0513, 0.4541], ["Sc", 0.1967, 0.0079, 0.7391], ["O", 0.1558, 0.013, 0.2692], ["O", 0.4922, 0.5804, 0.9318], ["O", 0.8016, 0.0221, 0.0607], ["O", 0.6518, 0.796, 0.4883], ["O", 0.7411, 0.1001, 0.5148], ["O", 0.154, 0.4562, 0.9696], ["O", 0.3683, 0.9727, 0.1543], ["Sn", 0.4108, 0.1389, 0.5338], ["O", 0.8154, 0.9154, 0.6061], ["O", 0.7844, 0.1571, 0.7427], ["O", 0.2347, 0.6666, 0.0777], ["O", 0.236, 0.2341, 0.0875], ["Sc", 0.3279, 0.6156, 0.2429], ["O", 0.1154, 0.266, 0.8098], ["O", 0.8265, 0.9621, 0.3067], ["O", 0.7248, 0.5218, 0.0164], ["Sn", 0.1073, 0.1397, 0.3885], ["Sc", 0.9315, 0.8292, 0.7236], ["O", 0.6866, 0.1706, 0.2518], ["O", 0.9666, 0.5979, 0.9894], ["Sn", 0.0727, 0.5381, 0.1166], ["O", 0.778, 0.3858, 0.2283], ["Sc", 0.6729, 0.257, 0.6081], ["O", 0.6901, 0.2276, 0.9981], ["O", 0.8662, 0.6789, 0.8006], ["Sc", 0.0761, 0.283, 0.0002], ["O", 0.1262, 0.8841, 0.0881], ["O", 0.7721, 0.5344, 0.462], ["Sn", 0.8194, 0.1323, 0.3569], ["O", 0.9838, 0.3832, 0.1208], ["O", 0.9113, 0.3073, 0.9153], ["O", 0.3151, 0.1459, 0.6956], ["O", 0.7796, 0.3849, 0.6833], ["O", 0.5531, 0.8702, 0.699], ["O", 0.0213, 0.8148, 0.4115], ["Sc", 0.3351, 0.9542, 0.3313], ["O", 0.5231, 0.6, 0.4804], ["O", 0.6515, 0.7598, 0.0502], ["O", 0.0833, 0.7199, 0.6668], ["O", 0.5353, 0.3801, 0.6591], ["O", 0.2321, 0.6556, 0.8407], ["Sc", 0.1885, 0.4373, 0.4148], ["Sc", 0.451, 0.9453, 0.8162], ["Sc", 0.8085, 0.6759, 0.9724], ["Sn", 0.8676, 0.409, 0.3756], ["O", 0.4735, 0.7072, 0.1928], ["O", 0.2814, 0.3755, 0.5785], ["Sc", 0.0437, 0.6152, 0.8318], ["Sn", 0.9383, 0.3258, 0.746], ["O", 0.4755, 0.9956, 0.4451], ["Sc", 0.5874, 0.1309, 0.1159], ["O", 0.5484, 0.1151, 0.6453], ["Sc", 0.261, 0.7033, 0.6681], ["O", 0.0379, 0.659, 0.242], ["O", 0.0343, 0.9864, 0.6918], ["O", 0.1925, 0.4814, 0.2365], ["Sc", 0.3124, 0.5332, 0.9663], ["Sn", 0.7565, 0.8751, 0.1651], ["O", 0.9897, 0.4927, 0.7138], ["Sc", 0.3233, 0.3372, 0.2013], ["O", 0.7415, 0.3007, 0.4413], ["O", 0.4836, 0.2559, 0.1913], ["O", 0.5977, 0.9558, 0.1841], ["O", 0.0577, 0.8188, 0.8757], ["O", 0.269, 0.7908, 0.3125], ["O", 0.2127, 0.2729, 0.3496], ["O", 0.6517, 0.6033, 0.718], ["Sn", 0.4924, 0.8507, 0.0916], ["O", 0.3931, 0.4882, 0.1193], ["O", 0.0139, 0.4869, 0.4385], ["O", 0.256, 0.0685, 0.4714], ["Sc", 0.6562, 0.6291, 0.367], ["Sn", 0.2205, 0.8037, 0.9528], ["Sc", 0.8149, 0.56, 0.655], ["O", 0.9582, 0.2462, 0.3371], ["O", 0.0512, 0.1011, 0.0145], ["O", 0.2555, 0.9874, 0.9076], ["Sn", 0.8981, 0.0741, 0.6206], ["O", 0.3044, 0.8739, 0.7025], ["O", 0.3608, 0.468, 0.3634], ["Sn", 0.103, 0.8214, 0.253]]}, "structure_after_r2scan": {"lattice_angstrom": [[11.294, -0.587, 0.155], [-0.587, 11.061, -0.0], [0.155, -0.0, 11.639]], "sites_fractional": [["Sn", 0.0256, 0.661, 0.5053], ["O", 0.3458, 0.4119, 0.8247], ["O", 0.776, 0.7751, 0.2853], ["Sn", 0.761, 0.0802, 0.9186], ["Sc", 0.5994, 0.7063, 0.606], ["Sn", 0.2341, 0.3203, 0.7232], ["O", 0.8664, 0.6785, 0.5853], ["Sc", 0.845, 0.8693, 0.4325], ["Sc", 0.568, 0.5501, 0.0953], ["O", 0.6053, 0.5043, 0.2541], ["Sc", 0.5857, 0.3318, 0.3199], ["O", 0.4232, 0.797, 0.9136], ["O", 0.5997, 0.9742, 0.9038], ["Sc", 0.2372, 0.0604, 0.0729], ["Sc", 0.9885, 0.9439, 0.9822], ["Sc", 0.7995, 0.34, 0.0697], ["Sn", 0.5076, 0.502, 0.7722], ["O", 0.4226, 0.6012, 0.6497], ["Sc", 0.5883, 0.9611, 0.5318], ["O", 0.9313, 0.8247, 0.114], ["O", 0.8621, 0.9406, 0.8617], ["O", 0.4623, 0.2819, 0.4611], ["O", 0.2026, 0.6385, 0.5034], ["Sn", 0.4382, 0.4568, 0.5223], ["O", 0.9637, 0.2451, 0.6121], ["O", 0.9677, 0.0319, 0.467], ["Sc", 0.1803, 0.0077, 0.7827], ["O", 0.1316, 0.0088, 0.2562], ["O", 0.5069, 0.5563, 0.9301], ["O", 0.8505, 0.0377, 0.0622], ["O", 0.6546, 0.8093, 0.4688], ["O", 0.7323, 0.0961, 0.5228], ["O", 0.166, 0.4378, 0.9866], ["O", 0.3778, 0.0309, 0.1719], ["Sn", 0.3808, 0.1289, 0.5409], ["O", 0.8208, 0.9013, 0.614], ["O", 0.7788, 0.1435, 0.7487], ["O", 0.2465, 0.6639, 0.0668], ["O", 0.2132, 0.2332, 0.105], ["Sc", 0.3348, 0.6372, 0.2239], ["O", 0.0906, 0.2834, 0.8136], ["O", 0.8182, 0.0005, 0.3056], ["O", 0.7428, 0.5035, 0.0364], ["Sn", 0.0906, 0.134, 0.3778], ["Sc", 0.9302, 0.8369, 0.7294], ["O", 0.61, 0.1445, 0.3072], ["O", 0.0046, 0.6113, 0.9924], ["Sn", 0.0843, 0.5265, 0.1155], ["O", 0.767, 0.3228, 0.2453], ["Sc", 0.6613, 0.2531, 0.6228], ["O", 0.6718, 0.195, 0.0272], ["O", 0.8769, 0.6821, 0.8309], ["Sc", 0.0758, 0.2693, 0.9974], ["O", 0.1551, 0.8832, 0.0775], ["O", 0.8254, 0.5682, 0.3795], ["Sn", 0.7754, 0.159, 0.3593], ["O", 0.9741, 0.3695, 0.1151], ["O", 0.888, 0.254, 0.9283], ["O", 0.2815, 0.1565, 0.6887], ["O", 0.7592, 0.376, 0.7162], ["O", 0.5318, 0.8541, 0.6655], ["O", 0.0084, 0.8019, 0.399], ["Sc", 0.3111, 0.9625, 0.3221], ["O", 0.59, 0.5607, 0.4952], ["O", 0.7042, 0.7636, 0.0398], ["O", 0.0788, 0.7257, 0.6671], ["O", 0.5211, 0.3706, 0.6588], ["O", 0.237, 0.6569, 0.8303], ["Sc", 0.1897, 0.4611, 0.4189], ["Sc", 0.4583, 0.9532, 0.7856], ["Sc", 0.8413, 0.6617, 0.0044], ["Sn", 0.8754, 0.4096, 0.3725], ["O", 0.4914, 0.7084, 0.1475], ["O", 0.2643, 0.3962, 0.5731], ["Sc", 0.0526, 0.629, 0.8273], ["Sn", 0.9155, 0.3096, 0.7628], ["O", 0.439, 0.9869, 0.4482], ["Sc", 0.5445, 0.1232, 0.1507], ["O", 0.5179, 0.1004, 0.6484], ["Sc", 0.2661, 0.7185, 0.6579], ["O", 0.0232, 0.6353, 0.2307], ["O", 0.0325, 0.0025, 0.6979], ["O", 0.1972, 0.4921, 0.2416], ["Sc", 0.321, 0.535, 0.9621], ["Sn", 0.7764, 0.8995, 0.165], ["O", 0.9762, 0.4857, 0.7473], ["Sc", 0.3086, 0.3434, 0.2099], ["O", 0.7294, 0.3189, 0.4616], ["O", 0.4727, 0.28, 0.1979], ["O", 0.6098, 0.952, 0.146], ["O", 0.09, 0.8428, 0.865], ["O", 0.2526, 0.7917, 0.2821], ["O", 0.1941, 0.2867, 0.3533], ["O", 0.6548, 0.6113, 0.7365], ["Sn", 0.5502, 0.8352, 0.0252], ["O", 0.3887, 0.489, 0.1165], ["O", 0.0151, 0.4799, 0.4632], ["O", 0.237, 0.0718, 0.4516], ["Sc", 0.6782, 0.635, 0.3539], ["Sn", 0.2453, 0.8048, 0.9487], ["Sc", 0.8161, 0.5587, 0.7081], ["O", 0.9442, 0.243, 0.3571], ["O", 0.1041, 0.088, 0.9508], ["O", 0.3112, 0.9914, 0.915], ["Sn", 0.8944, 0.0736, 0.6211], ["O", 0.2972, 0.8938, 0.7062], ["O", 0.3686, 0.5042, 0.3734], ["Sn", 0.0771, 0.8103, 0.2303]]}, "run_times": ["r²SCAN and HSE06 on the channel's crystal in our DFT code (8 atoms): 46 s on 16 vCPUs (Intel Xeon).", "melt, quench and vibrations of the glass with PET-MAD, 6 runs (108 atoms): 2,103 to 2,204 s each on 4 vCPUs (AMD EPYC).", "r²SCAN relaxation of the glass in our DFT code, 6 runs (108 atoms): 97 to 537 s each on 16 vCPUs (AMD EPYC).", "levels of the glass in our DFT code, once with HSE06 and twice with dielectric-dependent PBE0, 6 runs (108 atoms): 332 to 601 s each on 16 vCPUs (AMD EPYC, Intel Xeon).", "melt and quench of the insulator on the channel with PET-MAD, 10 runs (235 atoms): 562 to 1,365 s each on 16 vCPUs (AMD EPYC, Intel Xeon).", "r²SCAN relaxation of the stack in our DFT code, 10 runs (235 atoms): 255 to 679 s each on 16 vCPUs (AMD EPYC, Intel Xeon)."]}